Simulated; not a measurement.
{"formula": "Sc2PdGa", "space_group": "Pmma", "property": "orbital make-up of the electronic states", "method": {"name": "r²SCAN, with Löwdin's projections of the states", "program": "our DFT code", "known_error": "In our tests on 61 crystals, our DFT code and VASP agreed within 0.05 eV on a centre and 1 point on a share nine times in ten, but another choice of orbitals often changes a share by 10 to 60% of itself, and typically moves a centre by 0.1 eV, or by 0.3 for an early metal's d and 0.7 for a metal's p."}, "notes": ["Our DFT code projects the states on free atoms' orbitals, made orthogonal by Löwdin's method, and our own script averages over energy, so counts and shares are approximate.", "A shell's centre is the mean energy of the middle 80% of its filled states, over all its element's atoms, and its marks are the means around their 10% and 90% points. Its count includes its share of the bonds, so a formally empty shell has one too.", "Energies are from the Fermi level, and states are counted down to −12 eV, or −17 for Sc 3d, Ga 4s and Ga 4p. A shell may have gaps between its marks, so its centre is a mean and needn't be a level. Weight in a distant band can pull a mark far out, and the centre too.", "Densities of states are of both spins, and are converged to about 5%, except beside narrow peaks and in dips. Those at the Fermi level are averaged over about 0.1 eV, so beside a steep edge they take in its tail.", "The rest of the states lies in shells that aren't named, such as most elements' outer s, or in no orbital, as between the atoms. Most metals' empty p shells aren't projected on, so their neighbours' counts and shares take in part of that weight.", "The d shell of Sc is wide enough to take in part of the neighbours' states, so its weight in the filled states and at the Fermi level can be too high."], "structure": {"cell": {"a": 4.665, "b": 3.271, "c": 9.605}, "sites": [["Sc", "2e", 0.25, 0, 0.1118], ["Sc", "2e", 0.25, 0, 0.6151], ["Pd", "2f", 0.25, 0.5, 0.8421], ["Ga", "2f", 0.25, 0.5, 0.3546]], "relaxed_in": "r²SCAN", "starting_structure": "a calculated one from the Alexandria database"}, "values": {"filled_shells": {"Sc 3d": {"electrons_per_atom": 1.8, "centre_eV": -2.07, "lower_mark_eV": -4.9, "upper_mark_eV": -0.3}, "Pd 4d": {"electrons_per_atom": 9.2, "centre_eV": -3.58, "lower_mark_eV": -4.3, "upper_mark_eV": -2.5}, "Ga 4s": {"electrons_per_atom": 1.2, "centre_eV": -6.61, "lower_mark_eV": -8.2, "upper_mark_eV": -2.7}, "Ga 4p": {"electrons_per_atom": 2.6, "centre_eV": -2.44, "lower_mark_eV": -5.4, "upper_mark_eV": -0.6}}, "states_at_the_fermi_level_per_eV_per_atom": 0.51, "mean_states_per_eV_per_atom_in_ranges_from_the_fermi_level": {"−1.5 to 0 eV": 0.55, "−0.3 to 0 eV": 0.53, "0 to 0.3 eV": 0.62, "0 to 1.5 eV": 0.93}, "shares_at_the_fermi_level_percent": {"Sc 3d": 64, "Ga 4p": 14, "Pd 4d": 8, "Ga 4s": 1, "the rest": 13}, "states_at_the_fermi_level_per_eV_per_atom_of_its_element": {"Sc 3d": 0.65, "Pd 4d": 0.16, "Ga 4s": 0.023, "Ga 4p": 0.28}}, "ground_state": {"method": "r²SCAN", "program": "our DFT code", "energy_above_hull_meV_per_atom": 1, "magnetic_order": "none"}, "notes_on_the_results": {"notes": ["Within 1.5 eV of the Fermi level the density of states, per eV and atom and averaged over about 0.1 eV, is highest (1.41) at +1.30 eV. Within 1.5 eV of the Fermi level it is lowest (0.37) at +0.55 eV."]}, "run_times": {"this_property": ["Our DFT code, r²SCAN single point with density of states (8 atoms, 352 k-points, 1,960-point k-mesh for the density of states): 19 s on 16 vCPUs (AMD EPYC)."]}}